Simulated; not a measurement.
{"formula": "YO2", "space_group": "P-1", "property": "relaxed structure and formation energy", "method": {"name": "r²SCAN", "program": "dft", "known_error": "On oxides and halides in our tests, it missed measured formation enthalpies by 0.07 eV per atom and volumes by 1% on average. Its competing phases and elements may have used any of our builds. Put on one zero, their energies agreed within 0.13 meV per atom in nine of ten, but about one magnetic run in fifty ended in another state."}, "notes": ["A learned potential took the relaxation's first steps, and DFT finished it. No distortion of lower symmetry was looked for, except any that an order of spins or orbitals brings, so the crystal may be unstable against one.", "The hull is built from a list of measured and predicted phases of these elements, in the same method. Most of those were relaxed by a learned potential and then loosely by DFT, which in a few left the potential's cell as it was.", "In our tests the cohesive energies of 22 transition metals missed by 0.4 eV per atom on average, and a compound carries its elements' errors in proportion.", "A label such as Y1 counts that element's sites, in the structure's order.", "The formation energy is relative to hcp Y (ferromagnetic in r²SCAN, unlike the real metal; the moments lower that metal by about 40 meV per Y atom) and O₂ molecules.", "Where the moments lie on non-metals, the gap in r²SCAN can be far narrower than a hybrid functional's.", "r²SCAN can choose the wrong magnetic order, or give one to a crystal that really has none."], "caution": "Some of these results are doubtful; see the notes after them.", "structure": {"cell": {"a": 3.718, "b": 5.601, "c": 6.576, "alpha": 112.44, "beta": 104.65, "gamma": 90.51}, "sites": [["Y", "1a", 0, 0, 0], ["Y", "2i", 0.3454, 0.4235, 0.7033], ["O", "2i", 0.1427, 0.9625, 0.4551], ["O", "2i", 0.1638, 0.376, 0.3205], ["O", "2i", 0.4921, 0.2261, 0.9476]], "relaxed_in": "r²SCAN", "before_relaxation": {"source": "a calculated one from the Alexandria database", "space_group": "P-1", "cell": {"a": 3.762, "b": 5.652, "c": 6.628, "alpha": 112.35, "beta": 104.53, "gamma": 90.73}, "sites": [["Y", "1a", 0, 0, 0], ["Y", "2i", 0.3443, 0.4247, 0.7045], ["O", "2i", 0.1398, 0.9637, 0.4503], ["O", "2i", 0.1639, 0.3778, 0.3199], ["O", "2i", 0.4946, 0.2261, 0.9479]]}}, "values": {"formation_energy_eV_per_atom": -3.159, "energy_above_hull_meV_per_atom": 72, "cohesive_energy_eV_per_atom": 6.43, "band_gap_eV": 0.92, "gap_is_direct": false, "least_direct_gap_eV": 1.15, "density_g_per_cm3": 4.95, "volume_Å3_per_atom": 13.51, "magnetic_order": "ferromagnetic", "kind_of_order_is_decided_in_this_method": false, "net_moment_μB_per_formula_unit": 0.33, "dimensions_of_bonding": 3, "is_polar": false, "nearest_neighbours_Å": {"O–O": 1.34, "Y–O": 2.2}, "neighbours": {"Y1": "8 O (6 at 2.28 to 2.38 and 2 at 2.99 Å)", "Y2": "8 O (7 at 2.20 to 2.51 and 1 at 2.96 Å)", "O1": "1 O at 1.34 Å and 4 Y (2 at 2.45 to 2.51 and 2 at 2.96 to 2.99 Å)", "O2": "4 Y at 2.20 to 2.34 Å", "O3": "4 Y (1 at 2.24, 2 at 2.31 and 1 at 2.38 Å)"}, "shortest_distances_of_other_pairs_Å": {"Y–Y": 3.52}, "lowest_mixture_of_other_formulas": [{"formula": "Y2O3", "space_group": "Ia-3", "share_of_atoms": 0.833, "formation_energy_eV_per_atom": -3.871, "structure_is_from": "the Materials Project"}, {"formula": "O2", "space_group": "C2/m", "share_of_atoms": 0.167, "formation_energy_eV_per_atom": -0.028, "structure_is_from": "the Materials Project"}], "energy_above_that_mixture_meV_per_atom": 72}, "measured": ["Measured on YO2 (P21/c): volume 17.16 Å³/atom (diffraction)."], "notes_on_the_results": {"notes": ["Through its 8 O, each Y shares edges with 12 Y.", "Another structure of this formula, one built by analogy with a form of NdO₂, in space group C2/m, lies 71 meV per atom below the crystal. That structure has a formation energy of −3.230 eV per atom and 12.9 Å³ per atom, and is listed with 6 atoms in its primitive cell. On its own mesh of k-points, that structure's gap is 4.4 eV in r²SCAN.", "The magnetic order is undecided, since the lowest states are too close to rank with confidence.", "The gap depends on the order: in r²SCAN and on the same k-points, another state, with opposed spins and no net moment, has a gap that is 0.13 eV wider.", "The band gap is indirect, from the zone-boundary point k = (0.5, 0, −0.5) to a point near k = (−0.27, 0.49, 0.03). Both edges of the gap belong to the minority spin. The least direct gap within one spin lies at a point near k = (0.29, 0.14, −0.17). Here k is in the reciprocal axes of the conventional cell."]}, "run_times": {"relaxation_and_ground_state": ["The learned potential PET-MAD, first guess at the structure, which DFT may not use (9 atoms): 24 s on 4 vCPUs (AMD EPYC).", "r²SCAN single point, 5 runs (9 atoms): from 7 s (112 k-points, light settings) to 14 s (128 k-points, spin-polarised, light settings) on 4 vCPUs (AMD EPYC), summing to 55 s.", "r²SCAN single point, 10 runs (spin-polarised): from 6 s (18 atoms, 56 k-points, light settings) to 18 s (18 atoms, 180 k-points) on 16 vCPUs (AMD EPYC), summing to 1.8 min.", "r²SCAN relaxation (9 atoms, 200 k-points, spin-polarised, 8 steps): 20 s on 16 vCPUs (AMD EPYC).", "r²SCAN single point with band energies, 3 runs (9 atoms, 360 k-points, spin-polarised): from 12 s (bands at 45 k-points) to 16 s (bands at 67 k-points) on 16 vCPUs (AMD EPYC), summing to 44 s.", "Together these used 52 vCPU-minutes."]}}